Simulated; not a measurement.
{"formula": "Ca2PbSnCl8", "space_group": "P2/m", "property": "spin–orbit splittings at the band edges", "method": {"name": "r²SCAN with spin–orbit coupling", "program": "dft", "known_error": "In our tests on 11 semiconductors with no atom heavier than tellurium, r²SCAN's split-off energies were typically 5% under the measured ones (in Carrier and Wei, arXiv:cond-mat/0403409), while its gaps are usually too narrow, and its spin splittings have had only one test against measurement (Sakano et al., arXiv:1205.3005)."}, "notes": ["The bands, and so the gap, were made self-consistent with spin–orbit coupling, with no atom moved.", "The crystal has an inversion, which with time reversal keeps every level twofold, so no band's spins are split.", "The ground state's gap with the coupling is from another run, whose band edges were sought in another way.", "Coordinates of k are in the reciprocal axes of the conventional cell.", "The remaining notes are on the crystal's structure and ground state.", "Without spin–orbit coupling, the gap in r²SCAN+rVV10 of a halide of Tl or Pb is typically about 10% too narrow.", "With spin–orbit coupling a gap in r²SCAN+rVV10 is usually too narrow, so it needn't be nearer the real one than the gap without."], "structure": {"cell": {"a": 6.322, "b": 8.418, "c": 6.563, "beta": 90.06}, "sites": [["Ca", "2i", 0, 0.2514, 0], ["Pb", "1g", 0.5, 0, 0.5], ["Sn", "1h", 0.5, 0.5, 0.5], ["Cl", "2m", 0.2353, 0, 0.1417], ["Cl", "2n", 0.2369, 0.5, 0.1473], ["Cl", "4o", 0.2431, 0.2539, 0.6573]], "relaxed_in": "r²SCAN+rVV10", "starting_structure": "a calculated one from the Alexandria database"}, "values": {"r²SCAN_gap_without_the_coupling_eV": 3.47, "r²SCAN_gap_with_the_coupling_eV": 3.0, "valence_top_at": "zone-boundary point k = (0.5, 0.5, 0)", "conduction_bottom_at": "zone-boundary point k = (0.5, 0, 0)", "valence_spin_splitting_meV": 0, "valence_spin_splitting_coefficient_α_eV_Å": 0, "conduction_spin_splitting_meV": 0, "conduction_spin_splitting_coefficient_α_eV_Å": 0}, "ground_state": {"method": "r²SCAN+rVV10", "program": "dft", "energy_above_hull_meV_per_atom": 50, "magnetic_order": "none"}, "notes_on_the_results": {"notes": ["Without the coupling, neither edge is a threefold level that lies clear of the other bands, so no split-off energy is given."]}, "run_times": {"this_property": ["r²SCAN single point, 2 runs (12 atoms): 16 s (36 k-points) and 24 s (108 k-points) on 4 vCPUs (Intel Xeon).", "r²SCAN single point with band energies (12 atoms, 36 k-points, bands at 89 k-points): 12 s on 16 vCPUs (Intel Xeon).", "r²SCAN single point with band energies (12 atoms, 36 k-points, bands at 36 k-points): 25 s on 4 vCPUs (Intel Xeon).", "r²SCAN+SOC single point with band energies (12 atoms, 36 k-points, with a search for the band edges over many further k-points): 25 s on 16 vCPUs (Intel Xeon).", "Together these used 14 vCPU-minutes."]}}